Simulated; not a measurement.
{"formula": "LaCo3Ga2", "space_group": "P6/mmm", "property": "altermagnetism and spin splitting", "method": {"name": "r²SCAN", "program": "dft", "known_error": "Its classing of a given order agreed with a second analysis for all 137 antiferromagnets in our tests, so it is as sure as the calculated order and structure."}, "notes": ["The remaining notes are on the crystal's structure and ground state.", "r²SCAN puts the magnetic metals Cr, Fe and Co too low in energy beside many of their compounds, so one that has been made can seem unstable, most of all where that element is among its competing phases.", "r²SCAN can give a metal moments that are too large, or that the real one lacks, and can choose the wrong order."], "values": {"is_altermagnet": false, "largest_spin_moment_within_a_sphere_μB": 1.81}, "structure": {"cell": {"a": 8.993, "c": 3.995}, "sites": [["La", "1a", 0, 0, 0], ["La", "2d", "1/3", "2/3", 0.5], ["Co", "3f", 0.5, 0, 0], ["Co", "6l", 0.1804, 0.3608, 0], ["Ga", "6k", 0.3066, 0, 0.5]], "relaxed_in": "r²SCAN", "starting_structure": "a calculated one from the Materials Project"}, "ground_state": {"method": "r²SCAN", "program": "dft", "energy_above_hull_meV_per_atom": 158, "magnetic_order": "antiferromagnetic"}, "notes_on_the_results": {"notes": ["In the calculated order, spins are parallel out to 2.81 Å, and opposed in all of the Co1–Co1 pairs at 3.99 Å and in all of the Co2–Co2 pairs at 3.99 Å. An element's sites are numbered as they come in the structure. The real crystal's pattern can be another.", "It isn't an altermagnet, since a translation takes one spin's atoms to the other's, which makes the two spins' bands the same at every k-point. None of the orders that were searched is one.", "The remaining notes are on the crystal's structure and ground state.", "Another structure of this formula, one built by analogy with a form of CeCo₃Ga₂, in space group P-62m, lies 12 meV per atom below the crystal."]}}